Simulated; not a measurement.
{"material": "amorphous Zr₀.₆Al₀.₄O₁.₁N₀.₄₇ on 4H-SiC", "family": "amorphous insulators on GaN and silicon carbide", "design": {"channel": "4H-SiC", "host": "Zr", "guest": "Al", "share": 0.4, "nitrogen": 0.3}, "what": "one periodic stack of amorphous Zr₀.₆Al₀.₄O₁.₁N₀.₄₇ and 4H-SiC(0001), with two interfaces", "formula": "Al16Zr24C120H24N22O51Si120", "method": "Quenched from the melt with the learned potential PET-MAD, and partly relaxed in r²SCAN with the channel's inner planes held. The barriers use this stack's line-up, HSE06 edges for the channel, and dielectric-dependent PBE0 edges for the vibrating glass. The channel is two mirrored halves, whose backs are capped with hydrogen and face each other across a gap.", "check_against_measurements": {"summary": "Barriers for holes were compared with 18 photoemission values from three groups, mostly of simple oxides on GaN. A change of insulator within one group's values was 0.63 eV off, against 1.03 eV for predicting no change, but among the metal oxides alone it was hardly better than predicting no change. Barriers for electrons failed the same check (1.6 eV off, no better than no change), and oxynitrides, the interface's own dipole and the other properties are unchecked.", "properties": {"barrier for holes": {"bar": "missed, with an error in a change of 0.63 eV, where 0.5 was allowed and predicting no change gives 1.03", "least_change_taken_as_resolved": "0.65 eV"}}, "failed": {"barrier for electrons": "an error in a change of 1.63 eV, against a bar of 0.50 and 1.60 for predicting no change"}}, "known_limit": "Against 12 measured cases on GaN and SiC, ten of this method's conduction edges were within about 0.8 eV, as often high as low. MgO's was about 3 eV too low, and that of an oxide of Al and Ti 1.5 eV too high. So a change in the barrier for electrons between insulators was no better than predicting none.", "caveats": ["By our own rule, a cell is partly crystallised if its cations' strongest Bragg peak is over half a perfect crystal's. Glassy ones have 0.15 to 0.4 of it, and some lie between.", "The hybrid's gaps of these glasses can miss those of real films by about 2 eV either way. Silica's is 9.9 eV against a measured 8.9 (Afanas'ev and Stesmans, 2000), and MgO's barriers on GaN are 2.3 eV for holes and 0.1 for electrons, against a measured 1.2 and 2.8 (Supardan and colleagues, 2019)."], "quench_ps": 13.8, "partly_crystallised": false, "strongest_bragg_peak_of_the_cations": 0.305, "barriers_ev": {"electrons": -0.111, "holes": 1.044}, "r2scan_gap_at_one_k_point_ev": 1.994, "largest_force_left_ev_angstrom": 0.33, "structure_from_learned_potential": {"lattice_angstrom": [[9.228, 5.328, 0.0], [-9.228, 5.328, 0.0], [0.0, 0.0, 43.564]], "sites_fractional": [["Si", 0.9957, 0.5031, 0.6272], ["Si", 0.1677, 0.8428, 0.6307], ["Si", 0.0011, 0.009, 0.6317], ["Si", 0.1618, 0.3377, 0.6302], ["Si", 0.3284, 0.6702, 0.6305], ["Si", 0.3307, 0.1738, 0.6288], ["Si", 0.4985, 0.5003, 0.6265], ["Si", 0.6691, 0.8413, 0.6294], ["Si", 0.499, 0.0037, 0.628], ["Si", 0.664, 0.3374, 0.6282], ["Si", 0.837, 0.6739, 0.6304], ["Si", 0.8295, 0.1668, 0.6305], ["C", 0.1644, 0.6727, 0.6154], ["C", 0.3317, 0.0056, 0.6148], ["C", 0.1643, 0.1726, 0.6154], ["C", 0.3301, 0.5027, 0.6151], ["C", 0.4975, 0.8345, 0.6148], ["C", 0.4983, 0.3349, 0.6132], ["C", 0.6677, 0.6703, 0.6153], ["C", 0.8349, 0.0045, 0.6146], ["C", 0.6665, 0.1712, 0.6148], ["C", 0.8309, 0.5048, 0.6145], ["C", 0.0008, 0.8408, 0.616], ["C", 0.9968, 0.3359, 0.6149], ["Si", 0.1669, 0.6684, 0.5716], ["Si", 0.3325, 0.0008, 0.5715], ["Si", 0.1656, 0.1674, 0.5717], ["Si", 0.3322, 0.5003, 0.5715], ["Si", 0.4995, 0.833, 0.5716], ["Si", 0.4996, 0.3331, 0.5706], ["Si", 0.6675, 0.6678, 0.5716], ["Si", 0.834, 0.0008, 0.5717], ["Si", 0.6671, 0.1674, 0.5715], ["Si", 0.8329, 0.5011, 0.5712], ["Si", 0.0, 0.835, 0.5721], ["Si", 0.9994, 0.3332, 0.5714], ["C", 0.1667, 0.5, 0.5569], ["C", 0.3333, 0.8333, 0.5569], ["C", 0.1667, 1.0, 0.5569], ["C", 0.3333, 0.3333, 0.5569], ["C", 0.5, 0.6667, 0.5569], ["C", 0.5, 0.1667, 0.5569], ["C", 0.6667, 0.5, 0.5569], ["C", 0.8333, 0.8333, 0.5569], ["C", 0.6667, 1.0, 0.5569], ["C", 0.8333, 0.3333, 0.5569], ["C", 0.0, 0.6667, 0.5569], ["C", 0.0, 0.1667, 0.5569], ["Si", 0.1667, 0.5, 0.5135], ["Si", 0.3333, 0.8333, 0.5135], ["Si", 0.1667, 1.0, 0.5135], ["Si", 0.3333, 0.3333, 0.5135], ["Si", 0.5, 0.6667, 0.5135], ["Si", 0.5, 0.1667, 0.5135], ["Si", 0.6667, 0.5, 0.5135], ["Si", 0.8333, 0.8333, 0.5135], ["Si", 0.6667, 1.0, 0.5135], ["Si", 0.8333, 0.3333, 0.5135], ["Si", 0.0, 0.6667, 0.5135], ["Si", 0.0, 0.1667, 0.5135], ["C", 0.1667, 0.6667, 0.499], ["C", 0.3333, 0.0, 0.499], ["C", 0.1667, 0.1667, 0.499], ["C", 0.3333, 0.5, 0.499], ["C", 0.5, 0.8333, 0.499], ["C", 0.5, 0.3333, 0.499], ["C", 0.6667, 0.6667, 0.499], ["C", 0.8333, 0.0, 0.499], ["C", 0.6667, 0.1667, 0.499], ["C", 0.8333, 0.5, 0.499], ["C", 0.0, 0.8333, 0.499], ["C", 0.0, 0.3333, 0.499], ["Si", 0.1667, 0.6667, 0.4557], ["Si", 0.3333, 0.0, 0.4557], ["Si", 0.1667, 0.1667, 0.4557], ["Si", 0.3333, 0.5, 0.4557], ["Si", 0.5, 0.8333, 0.4557], ["Si", 0.5, 0.3333, 0.4557], ["Si", 0.6667, 0.6667, 0.4557], ["Si", 0.8333, 0.0, 0.4557], ["Si", 0.6667, 0.1667, 0.4557], ["Si", 0.8333, 0.5, 0.4557], ["Si", 0.0, 0.8333, 0.4557], ["Si", 0.0, 0.3333, 0.4557], ["C", 1.0, 0.5, 0.4413], ["C", 0.1667, 0.8333, 0.4413], ["C", 0.0, 0.0, 0.4413], ["C", 0.1667, 0.3333, 0.4413], ["C", 0.3333, 0.6667, 0.4413], ["C", 0.3333, 0.1667, 0.4413], ["C", 0.5, 0.5, 0.4413], ["C", 0.6667, 0.8333, 0.4413], ["C", 0.5, 1.0, 0.4413], ["C", 0.6667, 0.3333, 0.4413], ["C", 0.8333, 0.6667, 0.4413], ["C", 0.8333, 0.1667, 0.4413], ["Si", 1.0, 0.5, 0.3979], ["Si", 0.1667, 0.8333, 0.3979], ["Si", 0.0, 0.0, 0.3979], ["Si", 0.1667, 0.3333, 0.3979], ["Si", 0.3333, 0.6667, 0.3979], ["Si", 0.3333, 0.1667, 0.3979], ["Si", 0.5, 0.5, 0.3979], ["Si", 0.6667, 0.8333, 0.3979], ["Si", 0.5, 1.0, 0.3979], ["Si", 0.6667, 0.3333, 0.3979], ["Si", 0.8333, 0.6667, 0.3979], ["Si", 0.8333, 0.1667, 0.3979], ["C", 0.1667, 0.6667, 0.3834], ["C", 0.3333, 0.0, 0.3834], ["C", 0.1667, 0.1667, 0.3834], ["C", 0.3333, 0.5, 0.3834], ["C", 0.5, 0.8333, 0.3834], ["C", 0.5, 0.3333, 0.3834], ["C", 0.6667, 0.6667, 0.3834], ["C", 0.8333, 0.0, 0.3834], ["C", 0.6667, 0.1667, 0.3834], ["C", 0.8333, 0.5, 0.3834], ["C", 0.0, 0.8333, 0.3834], ["C", 0.0, 0.3333, 0.3834], ["H", 0.1667, 0.6667, 0.3588], ["H", 0.3333, 0.0, 0.3588], ["H", 0.1667, 0.1667, 0.3588], ["H", 0.3333, 0.5, 0.3588], ["H", 0.5, 0.8333, 0.3588], ["H", 0.5, 0.3333, 0.3588], ["H", 0.6667, 0.6667, 0.3588], ["H", 0.8333, 0.0, 0.3588], ["H", 0.6667, 0.1667, 0.3588], ["H", 0.8333, 0.5, 0.3588], ["H", 0.0, 0.8333, 0.3588], ["H", 0.0, 0.3333, 0.3588], ["Si", 0.9953, 0.4966, 0.9982], ["Si", 0.1681, 0.8305, 0.0008], ["Si", 0.0072, 0.9981, 0.9976], ["Si", 0.1636, 0.3309, 0.0], ["Si", 0.3287, 0.6587, 0.9999], ["Si", 0.3363, 0.1684, 0.0013], ["Si", 0.4973, 0.4978, 0.0014], ["Si", 0.67, 0.8304, 0.9994], ["Si", 0.4999, 0.9944, 0.0019], ["Si", 0.6655, 0.3317, 0.9995], ["Si", 0.8326, 0.6639, 0.9997], ["Si", 0.8306, 0.1595, 0.9983], ["C", 0.1638, 0.6625, 0.0139], ["C", 0.3335, 0.9984, 0.0146], ["C", 0.1675, 0.1661, 0.0137], ["C", 0.3291, 0.4958, 0.0152], ["C", 0.4989, 0.8272, 0.0143], ["C", 0.5014, 0.3324, 0.0153], ["C", 0.6667, 0.6647, 0.0146], ["C", 0.8378, 0.9979, 0.0134], ["C", 0.6667, 0.164, 0.0139], ["C", 0.832, 0.4968, 0.0142], ["C", 0.0019, 0.8318, 0.0138], ["C", 0.9962, 0.33, 0.0133], ["Si", 0.1657, 0.6657, 0.0576], ["Si", 0.3333, 0.9997, 0.0582], ["Si", 0.1663, 0.1667, 0.0576], ["Si", 0.3322, 0.4993, 0.0581], ["Si", 0.4999, 0.8318, 0.0578], ["Si", 0.5007, 0.3333, 0.0582], ["Si", 0.6669, 0.6665, 0.0577], ["Si", 0.8346, 0.9999, 0.0571], ["Si", 0.6673, 0.1666, 0.0576], ["Si", 0.8332, 0.4994, 0.0575], ["Si", 0.0001, 0.8333, 0.0575], ["Si", 0.999, 0.3328, 0.0572], ["C", 0.1667, 0.5, 0.0721], ["C", 0.3333, 0.8333, 0.0721], ["C", 0.1667, 1.0, 0.0721], ["C", 0.3333, 0.3333, 0.0721], ["C", 0.5, 0.6667, 0.0721], ["C", 0.5, 0.1667, 0.0721], ["C", 0.6667, 0.5, 0.0721], ["C", 0.8333, 0.8333, 0.0721], ["C", 0.6667, 1.0, 0.0721], ["C", 0.8333, 0.3333, 0.0721], ["C", 0.0, 0.6667, 0.0721], ["C", 0.0, 0.1667, 0.0721], ["Si", 0.1667, 0.5, 0.1156], ["Si", 0.3333, 0.8333, 0.1156], ["Si", 0.1667, 1.0, 0.1156], ["Si", 0.3333, 0.3333, 0.1156], ["Si", 0.5, 0.6667, 0.1156], ["Si", 0.5, 0.1667, 0.1156], ["Si", 0.6667, 0.5, 0.1156], ["Si", 0.8333, 0.8333, 0.1156], ["Si", 0.6667, 1.0, 0.1156], ["Si", 0.8333, 0.3333, 0.1156], ["Si", 0.0, 0.6667, 0.1156], ["Si", 0.0, 0.1667, 0.1156], ["C", 0.1667, 0.6667, 0.1301], ["C", 0.3333, 0.0, 0.1301], ["C", 0.1667, 0.1667, 0.1301], ["C", 0.3333, 0.5, 0.1301], ["C", 0.5, 0.8333, 0.1301], ["C", 0.5, 0.3333, 0.1301], ["C", 0.6667, 0.6667, 0.1301], ["C", 0.8333, 0.0, 0.1301], ["C", 0.6667, 0.1667, 0.1301], ["C", 0.8333, 0.5, 0.1301], ["C", 0.0, 0.8333, 0.1301], ["C", 0.0, 0.3333, 0.1301], ["Si", 0.1667, 0.6667, 0.1734], ["Si", 0.3333, 0.0, 0.1734], ["Si", 0.1667, 0.1667, 0.1734], ["Si", 0.3333, 0.5, 0.1734], ["Si", 0.5, 0.8333, 0.1734], ["Si", 0.5, 0.3333, 0.1734], ["Si", 0.6667, 0.6667, 0.1734], ["Si", 0.8333, 0.0, 0.1734], ["Si", 0.6667, 0.1667, 0.1734], ["Si", 0.8333, 0.5, 0.1734], ["Si", 0.0, 0.8333, 0.1734], ["Si", 0.0, 0.3333, 0.1734], ["C", 1.0, 0.5, 0.1877], ["C", 0.1667, 0.8333, 0.1877], ["C", 0.0, 0.0, 0.1877], ["C", 0.1667, 0.3333, 0.1877], ["C", 0.3333, 0.6667, 0.1877], ["C", 0.3333, 0.1667, 0.1877], ["C", 0.5, 0.5, 0.1877], ["C", 0.6667, 0.8333, 0.1877], ["C", 0.5, 1.0, 0.1877], ["C", 0.6667, 0.3333, 0.1877], ["C", 0.8333, 0.6667, 0.1877], ["C", 0.8333, 0.1667, 0.1877], ["Si", 1.0, 0.5, 0.2312], ["Si", 0.1667, 0.8333, 0.2312], ["Si", 0.0, 0.0, 0.2312], ["Si", 0.1667, 0.3333, 0.2312], ["Si", 0.3333, 0.6667, 0.2312], ["Si", 0.3333, 0.1667, 0.2312], ["Si", 0.5, 0.5, 0.2312], ["Si", 0.6667, 0.8333, 0.2312], ["Si", 0.5, 1.0, 0.2312], ["Si", 0.6667, 0.3333, 0.2312], ["Si", 0.8333, 0.6667, 0.2312], ["Si", 0.8333, 0.1667, 0.2312], ["C", 0.1667, 0.6667, 0.2457], ["C", 0.3333, 0.0, 0.2457], ["C", 0.1667, 0.1667, 0.2457], ["C", 0.3333, 0.5, 0.2457], ["C", 0.5, 0.8333, 0.2457], ["C", 0.5, 0.3333, 0.2457], ["C", 0.6667, 0.6667, 0.2457], ["C", 0.8333, 0.0, 0.2457], ["C", 0.6667, 0.1667, 0.2457], ["C", 0.8333, 0.5, 0.2457], ["C", 0.0, 0.8333, 0.2457], ["C", 0.0, 0.3333, 0.2457], ["H", 0.1667, 0.6667, 0.2702], ["H", 0.3333, 0.0, 0.2702], ["H", 0.1667, 0.1667, 0.2702], ["H", 0.3333, 0.5, 0.2702], ["H", 0.5, 0.8333, 0.2702], ["H", 0.5, 0.3333, 0.2702], ["H", 0.6667, 0.6667, 0.2702], ["H", 0.8333, 0.0, 0.2702], ["H", 0.6667, 0.1667, 0.2702], ["H", 0.8333, 0.5, 0.2702], ["H", 0.0, 0.8333, 0.2702], ["H", 0.0, 0.3333, 0.2702], ["Al", 0.9394, 0.8537, 0.8152], ["O", 0.8598, 0.6779, 0.6683], ["O", 0.4311, 0.0918, 0.9129], ["O", 0.1745, 0.8611, 0.6688], ["O", 0.3861, 0.1837, 0.776], ["Al", 0.8319, 0.0085, 0.6876], ["Zr", 0.1386, 0.6193, 0.8743], ["O", 0.8204, 0.8039, 0.8998], ["O", 0.929, 0.7309, 0.846], ["O", 0.9404, 0.4856, 0.8505], ["N", 0.6541, 0.089, 0.8348], ["O", 0.8035, 0.2963, 0.9064], ["Zr", 0.7956, 0.2778, 0.8603], ["O", 0.1851, 0.8338, 0.9615], ["O", 0.5284, 0.4828, 0.7704], ["Zr", 0.2265, 0.0096, 0.934], ["Zr", 0.2841, 0.7461, 0.8089], ["O", 0.1949, 0.5504, 0.833], ["O", 0.1163, 0.006, 0.8273], ["O", 0.9878, 0.9303, 0.7764], ["O", 0.5835, 0.5735, 0.8584], ["O", 0.4971, 0.4893, 0.6647], ["Zr", 0.8582, 0.9699, 0.9338], ["Zr", 0.9195, 0.3195, 0.7496], ["N", 0.4786, 0.786, 0.8377], ["Zr", 0.3928, 0.975, 0.7036], ["O", 0.6474, 0.8113, 0.7796], ["O", 0.7595, 0.3211, 0.7262], ["O", 0.1205, 0.9693, 0.8884], ["N", 0.3147, 0.6547, 0.6705], ["O", 0.1201, 0.064, 0.7292], ["Al", 0.9648, 0.7785, 0.8852], ["Zr", 0.5337, 0.1678, 0.8121], ["Zr", 0.8352, 0.4989, 0.6984], ["O", 0.9676, 0.4467, 0.7896], ["Al", 0.0788, 0.3961, 0.8114], ["O", 0.6568, 0.3541, 0.6659], ["Zr", 0.3437, 0.4719, 0.7547], ["N", 0.0135, 0.6636, 0.9083], ["N", 0.9941, 0.5035, 0.9577], ["Al", 0.5445, 0.3904, 0.9402], ["N", 0.6914, 0.327, 0.785], ["Al", 0.5123, 0.8012, 0.7539], ["N", 0.6539, 0.3536, 0.8445], ["N", 0.246, 0.8214, 0.8523], ["Al", 0.8081, 0.0764, 0.8145], ["N", 0.6776, 0.8374, 0.9601], ["O", 0.8633, 0.117, 0.775], ["Al", 0.1361, 0.2019, 0.6984], ["Al", 0.1414, 0.5061, 0.6863], ["Al", 0.0761, 0.676, 0.7454], ["N", 0.8249, 0.1514, 0.958], ["Al", 0.2212, 0.9758, 0.8535], ["O", 0.2975, 0.3521, 0.7172], ["Zr", 0.2066, 0.9805, 0.7693], ["O", 0.5008, 0.6509, 0.9099], ["O", 0.3979, 0.1242, 0.8516], ["N", 0.6591, 0.3306, 0.9594], ["O", 0.3345, 0.1984, 0.6661], ["N", 0.0317, 0.9979, 0.9574], ["Al", 0.9495, 0.0404, 0.7497], ["O", 0.153, 0.3324, 0.9611], ["Zr", 0.0456, 0.1315, 0.8583], ["Zr", 0.4989, 0.8103, 0.9371], ["Zr", 0.7177, 0.684, 0.7495], ["O", 0.8247, 0.1522, 0.6674], ["Zr", 0.8208, 0.5072, 0.8143], ["O", 0.5128, 0.9347, 0.7315], ["Zr", 0.5056, 0.6678, 0.6856], ["O", 0.8305, 0.893, 0.7235], ["O", 0.5003, 0.9846, 0.9637], ["N", 0.1985, 0.8661, 0.7302], ["Zr", 0.5657, 0.3216, 0.7503], ["O", 0.1557, 0.4747, 0.9053], ["N", 0.0644, 0.5121, 0.7247], ["O", 0.6176, 0.9761, 0.905], ["O", 0.1473, 0.3449, 0.6691], ["O", 0.1604, 0.3621, 0.7795], ["N", 0.476, 0.4831, 0.9631], ["O", 0.106, 0.742, 0.7849], ["O", 0.9728, 0.1473, 0.9014], ["Zr", 0.4606, 0.3428, 0.8655], ["N", 0.9587, 0.2385, 0.8361], ["Zr", 0.4722, 0.9215, 0.867], ["O", 0.4938, 0.0028, 0.6648], ["Al", 0.8568, 0.5497, 0.9362], ["O", 0.3107, 0.7713, 0.9076], ["N", 0.0089, 0.0261, 0.672], ["Zr", 0.33, 0.4739, 0.9328], ["O", 0.9905, 0.4987, 0.6655], ["O", 0.3743, 0.9584, 0.7952], ["N", 0.6757, 0.8465, 0.6686], ["O", 0.3468, 0.6711, 0.7718], ["N", 0.3146, 0.6478, 0.96], ["Al", 0.1633, 0.6726, 0.9391], ["Zr", 0.0259, 0.8636, 0.7012], ["O", 0.6288, 0.4762, 0.7147], ["Zr", 0.6357, 0.7445, 0.8249], ["N", 0.8293, 0.9297, 0.8331], ["Al", 0.4932, 0.3346, 0.6861], ["O", 0.4062, 0.3423, 0.9101], ["O", 0.3415, 0.1679, 0.9633], ["N", 0.5218, 0.6634, 0.7305], ["O", 0.8364, 0.6616, 0.9627], ["N", 0.9032, 0.6681, 0.7304], ["O", 0.4607, 0.1846, 0.7138], ["Al", 0.6516, 0.6413, 0.8963], ["O", 0.9688, 0.1803, 0.7204], ["Zr", 0.9805, 0.319, 0.9324], ["Zr", 0.6256, 0.1519, 0.9337], ["O", 0.7816, 0.6717, 0.7972], ["O", 0.6875, 0.5097, 0.9132], ["O", 0.2559, 0.282, 0.8548]]}, "structure_after_r2scan": {"lattice_angstrom": [[9.228, 5.328, 0.0], [-9.228, 5.328, 0.0], [0.0, 0.0, 43.564]], "sites_fractional": [["Si", 0.9966, 0.501, 0.6273], ["Si", 0.1682, 0.8403, 0.6304], ["Si", 0.0012, 0.0044, 0.6308], ["Si", 0.1634, 0.3348, 0.6297], ["Si", 0.3278, 0.6674, 0.6305], ["Si", 0.3299, 0.1714, 0.6283], ["Si", 0.4994, 0.5011, 0.6279], ["Si", 0.6724, 0.8432, 0.6297], ["Si", 0.5, 0.0023, 0.6276], ["Si", 0.6616, 0.3345, 0.6285], ["Si", 0.837, 0.6699, 0.6308], ["Si", 0.8321, 0.1693, 0.6289], ["C", 0.1644, 0.6708, 0.6153], ["C", 0.3326, 0.0047, 0.6148], ["C", 0.1644, 0.1698, 0.6148], ["C", 0.3313, 0.5013, 0.6153], ["C", 0.4984, 0.833, 0.615], ["C", 0.4973, 0.3347, 0.6139], ["C", 0.6686, 0.67, 0.616], ["C", 0.8365, 0.0049, 0.6141], ["C", 0.6662, 0.1704, 0.6145], ["C", 0.8304, 0.5012, 0.6149], ["C", 0.0006, 0.8369, 0.6158], ["C", 0.9997, 0.3361, 0.6143], ["Si", 0.1667, 0.6679, 0.5716], ["Si", 0.3327, 0.0007, 0.5714], ["Si", 0.1657, 0.1671, 0.5714], ["Si", 0.3327, 0.5001, 0.5716], ["Si", 0.4995, 0.8324, 0.5716], ["Si", 0.4993, 0.3332, 0.5708], ["Si", 0.6675, 0.6675, 0.5719], ["Si", 0.834, 0.0005, 0.5714], ["Si", 0.6668, 0.1674, 0.5712], ["Si", 0.8326, 0.5002, 0.5713], ["Si", 0.9999, 0.834, 0.572], ["Si", 0.0001, 0.3334, 0.5712], ["C", 0.1667, 0.5, 0.5569], ["C", 0.3333, 0.8333, 0.5569], ["C", 0.1667, 1.0, 0.5569], ["C", 0.3333, 0.3333, 0.5569], ["C", 0.5, 0.6667, 0.5569], ["C", 0.5, 0.1667, 0.5569], ["C", 0.6667, 0.5, 0.5569], ["C", 0.8333, 0.8333, 0.5569], ["C", 0.6667, 1.0, 0.5569], ["C", 0.8333, 0.3333, 0.5569], ["C", 0.0, 0.6667, 0.5569], ["C", 0.0, 0.1667, 0.5569], ["Si", 0.1667, 0.5, 0.5135], ["Si", 0.3333, 0.8333, 0.5135], ["Si", 0.1667, 1.0, 0.5135], ["Si", 0.3333, 0.3333, 0.5135], ["Si", 0.5, 0.6667, 0.5135], ["Si", 0.5, 0.1667, 0.5135], ["Si", 0.6667, 0.5, 0.5135], ["Si", 0.8333, 0.8333, 0.5135], ["Si", 0.6667, 1.0, 0.5135], ["Si", 0.8333, 0.3333, 0.5135], ["Si", 0.0, 0.6667, 0.5135], ["Si", 0.0, 0.1667, 0.5135], ["C", 0.1667, 0.6667, 0.499], ["C", 0.3333, 0.0, 0.499], ["C", 0.1667, 0.1667, 0.499], ["C", 0.3333, 0.5, 0.499], ["C", 0.5, 0.8333, 0.499], ["C", 0.5, 0.3333, 0.499], ["C", 0.6667, 0.6667, 0.499], ["C", 0.8333, 0.0, 0.499], ["C", 0.6667, 0.1667, 0.499], ["C", 0.8333, 0.5, 0.499], ["C", 0.0, 0.8333, 0.499], ["C", 0.0, 0.3333, 0.499], ["Si", 0.1667, 0.6667, 0.4557], ["Si", 0.3333, 0.0, 0.4557], ["Si", 0.1667, 0.1667, 0.4557], ["Si", 0.3333, 0.5, 0.4557], ["Si", 0.5, 0.8333, 0.4557], ["Si", 0.5, 0.3333, 0.4557], ["Si", 0.6667, 0.6667, 0.4557], ["Si", 0.8333, 0.0, 0.4557], ["Si", 0.6667, 0.1667, 0.4557], ["Si", 0.8333, 0.5, 0.4557], ["Si", 0.0, 0.8333, 0.4557], ["Si", 0.0, 0.3333, 0.4557], ["C", 1.0, 0.5, 0.4413], ["C", 0.1667, 0.8333, 0.4413], ["C", 0.0, 0.0, 0.4413], ["C", 0.1667, 0.3333, 0.4413], ["C", 0.3333, 0.6667, 0.4413], ["C", 0.3333, 0.1667, 0.4413], ["C", 0.5, 0.5, 0.4413], ["C", 0.6667, 0.8333, 0.4413], ["C", 0.5, 1.0, 0.4413], ["C", 0.6667, 0.3333, 0.4413], ["C", 0.8333, 0.6667, 0.4413], ["C", 0.8333, 0.1667, 0.4413], ["Si", 1.0, 0.5, 0.3979], ["Si", 0.1667, 0.8333, 0.3979], ["Si", 0.0, 0.0, 0.3979], ["Si", 0.1667, 0.3333, 0.3979], ["Si", 0.3333, 0.6667, 0.3979], ["Si", 0.3333, 0.1667, 0.3979], ["Si", 0.5, 0.5, 0.3979], ["Si", 0.6667, 0.8333, 0.3979], ["Si", 0.5, 1.0, 0.3979], ["Si", 0.6667, 0.3333, 0.3979], ["Si", 0.8333, 0.6667, 0.3979], ["Si", 0.8333, 0.1667, 0.3979], ["C", 0.1667, 0.6667, 0.3834], ["C", 0.3333, 0.0, 0.3834], ["C", 0.1667, 0.1667, 0.3834], ["C", 0.3333, 0.5, 0.3834], ["C", 0.5, 0.8333, 0.3834], ["C", 0.5, 0.3333, 0.3834], ["C", 0.6667, 0.6667, 0.3834], ["C", 0.8333, 0.0, 0.3834], ["C", 0.6667, 0.1667, 0.3834], ["C", 0.8333, 0.5, 0.3834], ["C", 0.0, 0.8333, 0.3834], ["C", 0.0, 0.3333, 0.3834], ["H", 0.1667, 0.6667, 0.3588], ["H", 0.3333, 0.0, 0.3588], ["H", 0.1667, 0.1667, 0.3588], ["H", 0.3333, 0.5, 0.3588], ["H", 0.5, 0.8333, 0.3588], ["H", 0.5, 0.3333, 0.3588], ["H", 0.6667, 0.6667, 0.3588], ["H", 0.8333, 0.0, 0.3588], ["H", 0.6667, 0.1667, 0.3588], ["H", 0.8333, 0.5, 0.3588], ["H", 0.0, 0.8333, 0.3588], ["H", 0.0, 0.3333, 0.3588], ["Si", 0.9972, 0.4956, 0.9986], ["Si", 0.1664, 0.8278, 0.0014], ["Si", 0.0036, 0.9958, 0.9993], ["Si", 0.1662, 0.331, 0.0003], ["Si", 0.3299, 0.6603, 0.9999], ["Si", 0.3363, 0.1661, 0.0006], ["Si", 0.4992, 0.4953, 0.0003], ["Si", 0.6684, 0.8298, 0.9991], ["Si", 0.4999, 0.9963, 0.0013], ["Si", 0.669, 0.3339, 0.9997], ["Si", 0.8335, 0.6627, 0.9995], ["Si", 0.8323, 0.1597, 0.9985], ["C", 0.1646, 0.6619, 0.0144], ["C", 0.3329, 0.9971, 0.0144], ["C", 0.1681, 0.1649, 0.0136], ["C", 0.332, 0.4964, 0.0148], ["C", 0.4994, 0.8292, 0.0141], ["C", 0.5012, 0.3298, 0.015], ["C", 0.6671, 0.664, 0.014], ["C", 0.8363, 0.9968, 0.0137], ["C", 0.6674, 0.164, 0.0138], ["C", 0.8343, 0.4977, 0.0147], ["C", 0.0011, 0.8303, 0.0143], ["C", 0.9984, 0.3292, 0.0136], ["Si", 0.1658, 0.6654, 0.0578], ["Si", 0.3333, 0.9996, 0.058], ["Si", 0.1667, 0.1665, 0.0576], ["Si", 0.3329, 0.4995, 0.0578], ["Si", 0.4999, 0.8322, 0.0576], ["Si", 0.5004, 0.3327, 0.0579], ["Si", 0.6667, 0.6662, 0.0574], ["Si", 0.8341, 0.9995, 0.0574], ["Si", 0.6673, 0.1665, 0.0575], ["Si", 0.8335, 0.4995, 0.0576], ["Si", 0.9998, 0.8327, 0.0577], ["Si", 0.9993, 0.3326, 0.0573], ["C", 0.1667, 0.5, 0.0721], ["C", 0.3333, 0.8333, 0.0721], ["C", 0.1667, 1.0, 0.0721], ["C", 0.3333, 0.3333, 0.0721], ["C", 0.5, 0.6667, 0.0721], ["C", 0.5, 0.1667, 0.0721], ["C", 0.6667, 0.5, 0.0721], ["C", 0.8333, 0.8333, 0.0721], ["C", 0.6667, 1.0, 0.0721], ["C", 0.8333, 0.3333, 0.0721], ["C", 0.0, 0.6667, 0.0721], ["C", 0.0, 0.1667, 0.0721], ["Si", 0.1667, 0.5, 0.1156], ["Si", 0.3333, 0.8333, 0.1156], ["Si", 0.1667, 1.0, 0.1156], ["Si", 0.3333, 0.3333, 0.1156], ["Si", 0.5, 0.6667, 0.1156], ["Si", 0.5, 0.1667, 0.1156], ["Si", 0.6667, 0.5, 0.1156], ["Si", 0.8333, 0.8333, 0.1156], ["Si", 0.6667, 1.0, 0.1156], ["Si", 0.8333, 0.3333, 0.1156], ["Si", 0.0, 0.6667, 0.1156], ["Si", 0.0, 0.1667, 0.1156], ["C", 0.1667, 0.6667, 0.1301], ["C", 0.3333, 0.0, 0.1301], ["C", 0.1667, 0.1667, 0.1301], ["C", 0.3333, 0.5, 0.1301], ["C", 0.5, 0.8333, 0.1301], ["C", 0.5, 0.3333, 0.1301], ["C", 0.6667, 0.6667, 0.1301], ["C", 0.8333, 0.0, 0.1301], ["C", 0.6667, 0.1667, 0.1301], ["C", 0.8333, 0.5, 0.1301], ["C", 0.0, 0.8333, 0.1301], ["C", 0.0, 0.3333, 0.1301], ["Si", 0.1667, 0.6667, 0.1734], ["Si", 0.3333, 0.0, 0.1734], ["Si", 0.1667, 0.1667, 0.1734], ["Si", 0.3333, 0.5, 0.1734], ["Si", 0.5, 0.8333, 0.1734], ["Si", 0.5, 0.3333, 0.1734], ["Si", 0.6667, 0.6667, 0.1734], ["Si", 0.8333, 0.0, 0.1734], ["Si", 0.6667, 0.1667, 0.1734], ["Si", 0.8333, 0.5, 0.1734], ["Si", 0.0, 0.8333, 0.1734], ["Si", 0.0, 0.3333, 0.1734], ["C", 1.0, 0.5, 0.1877], ["C", 0.1667, 0.8333, 0.1877], ["C", 0.0, 0.0, 0.1877], ["C", 0.1667, 0.3333, 0.1877], ["C", 0.3333, 0.6667, 0.1877], ["C", 0.3333, 0.1667, 0.1877], ["C", 0.5, 0.5, 0.1877], ["C", 0.6667, 0.8333, 0.1877], ["C", 0.5, 1.0, 0.1877], ["C", 0.6667, 0.3333, 0.1877], ["C", 0.8333, 0.6667, 0.1877], ["C", 0.8333, 0.1667, 0.1877], ["Si", 1.0, 0.5, 0.2312], ["Si", 0.1667, 0.8333, 0.2312], ["Si", 0.0, 0.0, 0.2312], ["Si", 0.1667, 0.3333, 0.2312], ["Si", 0.3333, 0.6667, 0.2312], ["Si", 0.3333, 0.1667, 0.2312], ["Si", 0.5, 0.5, 0.2312], ["Si", 0.6667, 0.8333, 0.2312], ["Si", 0.5, 1.0, 0.2312], ["Si", 0.6667, 0.3333, 0.2312], ["Si", 0.8333, 0.6667, 0.2312], ["Si", 0.8333, 0.1667, 0.2312], ["C", 0.1667, 0.6667, 0.2457], ["C", 0.3333, 0.0, 0.2457], ["C", 0.1667, 0.1667, 0.2457], ["C", 0.3333, 0.5, 0.2457], ["C", 0.5, 0.8333, 0.2457], ["C", 0.5, 0.3333, 0.2457], ["C", 0.6667, 0.6667, 0.2457], ["C", 0.8333, 0.0, 0.2457], ["C", 0.6667, 0.1667, 0.2457], ["C", 0.8333, 0.5, 0.2457], ["C", 0.0, 0.8333, 0.2457], ["C", 0.0, 0.3333, 0.2457], ["H", 0.1667, 0.6667, 0.2702], ["H", 0.3333, 0.0, 0.2702], ["H", 0.1667, 0.1667, 0.2702], ["H", 0.3333, 0.5, 0.2702], ["H", 0.5, 0.8333, 0.2702], ["H", 0.5, 0.3333, 0.2702], ["H", 0.6667, 0.6667, 0.2702], ["H", 0.8333, 0.0, 0.2702], ["H", 0.6667, 0.1667, 0.2702], ["H", 0.8333, 0.5, 0.2702], ["H", 0.0, 0.8333, 0.2702], ["H", 0.0, 0.3333, 0.2702], ["Al", 0.9393, 0.8247, 0.815], ["O", 0.8603, 0.668, 0.6687], ["O", 0.5025, 0.2024, 0.91], ["O", 0.1777, 0.8581, 0.6685], ["O", 0.38, 0.1529, 0.7768], ["Al", 0.8466, 0.0267, 0.6853], ["Zr", 0.1197, 0.595, 0.8728], ["O", 0.8145, 0.79, 0.9001], ["O", 0.9333, 0.7056, 0.8466], ["O", 0.9336, 0.4514, 0.8501], ["N", 0.6561, 0.0611, 0.8336], ["O", 0.8199, 0.2954, 0.9065], ["Zr", 0.7948, 0.2427, 0.8607], ["O", 0.175, 0.8279, 0.9621], ["O", 0.5171, 0.4516, 0.7712], ["Zr", 0.1873, 0.9936, 0.9367], ["Zr", 0.2848, 0.7137, 0.8082], ["O", 0.1884, 0.5203, 0.8322], ["O", 0.1179, 0.9741, 0.8273], ["O", 0.9936, 0.9091, 0.7765], ["O", 0.5843, 0.5495, 0.8586], ["O", 0.4993, 0.4966, 0.6663], ["Zr", 0.845, 0.9573, 0.9325], ["Zr", 0.9186, 0.2907, 0.7485], ["N", 0.4784, 0.759, 0.836], ["Zr", 0.3818, 0.9462, 0.7017], ["O", 0.6441, 0.7785, 0.7785], ["O", 0.7571, 0.2971, 0.7266], ["O", 0.117, 0.9448, 0.8892], ["N", 0.3127, 0.651, 0.6705], ["O", 0.1167, 0.0476, 0.7271], ["Al", 0.9523, 0.7539, 0.8857], ["Zr", 0.5315, 0.1395, 0.8121], ["Zr", 0.828, 0.4701, 0.698], ["O", 0.9553, 0.4086, 0.7896], ["Al", 0.0744, 0.3657, 0.8104], ["O", 0.646, 0.3455, 0.6663], ["Zr", 0.3417, 0.4439, 0.7534], ["N", 0.0053, 0.6438, 0.9086], ["N", 0.9964, 0.4974, 0.9584], ["Al", 0.5313, 0.3624, 0.9373], ["N", 0.6806, 0.2997, 0.785], ["Al", 0.5099, 0.7678, 0.753], ["N", 0.6536, 0.321, 0.8442], ["N", 0.2438, 0.7897, 0.8511], ["Al", 0.8088, 0.0451, 0.8144], ["N", 0.6733, 0.8398, 0.9598], ["O", 0.863, 0.0878, 0.7753], ["Al", 0.1692, 0.1784, 0.6926], ["Al", 0.1426, 0.4922, 0.6858], ["Al", 0.0753, 0.6491, 0.7444], ["N", 0.8292, 0.1515, 0.9583], ["Al", 0.2191, 0.9448, 0.8545], ["O", 0.3227, 0.3249, 0.7149], ["Zr", 0.2047, 0.9493, 0.7702], ["O", 0.5053, 0.6639, 0.9092], ["O", 0.4042, 0.0767, 0.8548], ["N", 0.6729, 0.3412, 0.9601], ["O", 0.325, 0.1947, 0.6663], ["N", 0.021, 0.9913, 0.9585], ["Al", 0.9451, 0.0113, 0.7488], ["O", 0.1599, 0.3326, 0.9616], ["Zr", 0.0519, 0.106, 0.8583], ["Zr", 0.4902, 0.816, 0.9366], ["Zr", 0.7168, 0.6517, 0.7486], ["O", 0.8338, 0.1653, 0.6658], ["Zr", 0.8155, 0.4735, 0.8137], ["O", 0.4982, 0.8817, 0.726], ["Zr", 0.5124, 0.6863, 0.6864], ["O", 0.8323, 0.851, 0.7252], ["O", 0.5001, 0.994, 0.9627], ["N", 0.1901, 0.8406, 0.7297], ["Zr", 0.5539, 0.2887, 0.7501], ["O", 0.1613, 0.4807, 0.9064], ["N", 0.068, 0.4846, 0.7248], ["O", 0.6155, 0.9854, 0.9039], ["O", 0.154, 0.3354, 0.6689], ["O", 0.1546, 0.334, 0.7775], ["N", 0.4826, 0.4741, 0.9622], ["O", 0.1065, 0.7115, 0.7841], ["O", 0.9753, 0.1329, 0.9011], ["Zr", 0.4722, 0.303, 0.8703], ["N", 0.9608, 0.2091, 0.8359], ["Zr", 0.4719, 0.8975, 0.8646], ["O", 0.4967, 0.0004, 0.6644], ["Al", 0.8452, 0.5316, 0.9379], ["O", 0.3114, 0.7854, 0.909], ["N", 0.0108, 0.0176, 0.6708], ["Zr", 0.3406, 0.4814, 0.9335], ["O", 0.9933, 0.4918, 0.6655], ["O", 0.3761, 0.9279, 0.7945], ["N", 0.6884, 0.8579, 0.6689], ["O", 0.3454, 0.6382, 0.7708], ["N", 0.3161, 0.6536, 0.9602], ["Al", 0.159, 0.6667, 0.9381], ["Zr", 0.0143, 0.8396, 0.7015], ["O", 0.6285, 0.4536, 0.7166], ["Zr", 0.6323, 0.7102, 0.8243], ["N", 0.8256, 0.8966, 0.8329], ["Al", 0.4822, 0.3338, 0.6885], ["O", 0.3976, 0.3619, 0.9084], ["O", 0.3366, 0.1567, 0.9618], ["N", 0.5186, 0.6302, 0.729], ["O", 0.8431, 0.6614, 0.9627], ["N", 0.9021, 0.6364, 0.7297], ["O", 0.4542, 0.1559, 0.713], ["Al", 0.6407, 0.6251, 0.8962], ["O", 0.9329, 0.1363, 0.72], ["Zr", 0.9917, 0.3188, 0.9333], ["Zr", 0.6462, 0.1647, 0.9348], ["O", 0.7858, 0.6432, 0.7964], ["O", 0.6832, 0.4993, 0.9131], ["O", 0.2635, 0.2326, 0.8565]]}, "definitions": "The barrier for holes is the channel's valence edge less the insulator's, and that for electrons is the insulator's conduction edge less the channel's. By our own rule, the glass's valence edge passes over one filled level for every 20 anions, which in oxides usually puts it 0.2 to 0.7 eV under the highest, and with nitrogen can put it further. Its conduction edge passes over up to as many empty levels that are spread over fewer than ten atoms.", "run_times": ["r²SCAN and HSE06 on the channel's crystal (8 atoms): 8 s on 16 vCPUs (Intel Xeon).", "melt, quench and vibrations of the glass with PET-MAD, 6 runs (110 atoms): 2,442 to 2,514 s each on 4 vCPUs (AMD EPYC).", "r²SCAN relaxation of the glass in the DFT code, 6 runs (110 atoms): 165 to 437 s each on 16 vCPUs (AMD EPYC).", "levels of the glass in the DFT code, once with HSE06 and twice with dielectric-dependent PBE0, 6 runs (110 atoms): 210 to 384 s each on 16 vCPUs (AMD EPYC, Intel Xeon).", "melt and quench of the insulator on the channel with PET-MAD, 10 runs (281 atoms): 1,113 to 1,869 s each on 16 vCPUs (AMD EPYC).", "r²SCAN relaxation of the stack in the DFT code, 10 runs (377 atoms): 162 to 458 s each on 16 vCPUs (Intel Xeon)."]}